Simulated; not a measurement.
{"formula": "Ti2IrZn2", "space_group": "Cmmm", "property": "magnetic ordering temperature, exchange couplings and magnons", "method": {"name": "r²SCAN linear response, with a classical Monte Carlo", "program": "The DFT code and UppASD 6.0.2"}, "notes": ["The spins are turned slightly, with all the electrons free to relax, and the energy is mapped on E = −Σ J e·e over pairs of unit vectors, so a positive J favours parallel spins.", "The model leaves out anisotropy, which can hold a collinear order against a small gain.", "The Curie–Weiss temperature is much rougher than an ordering temperature, and can have the wrong sign where couplings compete.", "A coupling's neighbours are the number of such pairs that an atom of its first site has, on average.", "The values leave out spin–orbit coupling.", "The remaining notes are on the crystal's structure and ground state.", "r²SCAN can give a metal moments that are too large, or that the real one lacks, and can choose the wrong order."], "caution": "Some of these results are doubtful; see the notes after them.", "values": {"neel_temperature_K": null, "mean_field_temperature_K": null, "curie_weiss_temperature_K": 327, "model_keeps_the_order": false, "magnon_bandwidth_meV": null, "mean_spins_with_what_they_induce_μB": {"Ti": 0.71}, "chief_couplings": [{"pair": "Ti–Ti", "distance_Å": 2.6, "neighbours": 1, "spins": "parallel", "J_meV": 55.2}, {"pair": "Ti–Ti", "distance_Å": 2.85, "neighbours": 2, "spins": "parallel", "J_meV": 20.3}, {"pair": "Ti–Ti", "distance_Å": 3.86, "neighbours": 2, "spins": "parallel", "J_meV": -2.0}, {"pair": "Ti–Ti", "distance_Å": 4.03, "neighbours": 2, "spins": "parallel", "J_meV": -2.2}, {"pair": "Ti–Ti", "distance_Å": 4.79, "neighbours": 2, "spins": "parallel", "J_meV": -1.5}, {"pair": "Ti–Ti", "distance_Å": 4.93, "neighbours": 4, "spins": "parallel", "J_meV": 0.7}, {"pair": "Ti–Ti", "distance_Å": 6.79, "neighbours": 4, "spins": "opposed", "J_meV": -0.7}]}, "structure": {"cell": {"a": 4.026, "b": 12.959, "c": 2.853}, "sites": [["Ti", "4i", 0, 0.1003, 0], ["Ir", "2c", 0.5, 0, 0.5], ["Zn", "4j", 0, 0.3, 0.5]], "relaxed_in": "r²SCAN", "starting_structure": "a calculated one from the Alexandria database"}, "ground_state": {"method": "r²SCAN", "program": "dft", "energy_above_hull_meV_per_atom": 80, "magnetic_order": "antiferromagnetic"}, "notes_on_the_results": {"notes": ["In this calculation it is a metal.", "All of one atom's couplings add up to: Ti +92.6 meV. In such a sum each counts as positive where it favours this order. The model fades them out between 12 and 24 Å, and each sum is of the faded ones, though the chief couplings are given whole. In the model, parallel spins lie 4.0 meV per spin above this order, with the structure held.", "Cooled in UppASD, the model ends in a spiral or canted state, 3.2 meV per spin below this order. That gain is 6.5% of the cooled state's energy. In that state the Ti–Ti pairs at 4.03 Å that are parallel in this order have a mean cosine of −1.00, and the Ti–Ti pairs at 4.79 Å that are parallel in this order have a mean cosine of −1.00.", "In a classical Monte Carlo (UppASD) the cooled state orders at 100 K, against 383 K in mean field. Since that state isn't the collinear order that was calculated, neither of its temperatures is given as a value. Couplings from small turns may not hold so far from the calculated order, so they suggest only that turning some spins would lower it. Moments this small change their size as they turn, which the model leaves out, so the temperatures may be wrong by a factor of two or more.", "The response is on a k-mesh of 576 points, with a smearing of 0.1 eV.", "A metal's distant couplings converge slowly. In our test on 142 metals of up to 16 atoms, by the force theorem, a k-mesh 1.5 times as fine, with the couplings faded out by 36 Å, changed the mean-field temperature by a median 1%. It changed those stiffnesses and magnon speeds that we would give as values by a median 3%, and one in ten by over 14%, and it reversed the order's stability against small turns in 9 of the metals."]}, "run_times": {"this_property": ["r²SCAN single point (10 atoms, 120 k-points, spin-polarised, light settings): 13 s on 4 vCPUs (Intel Xeon).", "r²SCAN single point with exchange couplings (10 atoms, 576 k-points, spin-polarised): 14 min on 16 vCPUs (Intel Xeon).", "UppASD, classical Heisenberg Monte Carlo temperature scan with the model's ground state (4 spins and 3,108 couplings per cell, supercells of some thousands of spins): 9.3 min on 4 vCPUs (AMD EPYC).", "Together these used 4.3 vCPU-hours."]}}